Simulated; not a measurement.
{"formula": "Ca2NbMoO6", "space_group": "P2_1/c", "property": "magnetic ordering temperature, exchange couplings and magnons", "method": {"name": "r²SCAN+U (U = 2.7 eV on Mo) fit to collinear orders' energies, with a classical Monte Carlo", "program": "The DFT code and UppASD 6.0.2", "known_error": "On oxides and fluorides with a U it was mostly too low, and came within a quarter of the measured ordering temperature for 7 of 9 in our first test but only 1 of 11 in a second, where it gave 0.1 to 2 times the measured one, and it was far too high for a ferromagnetic iodide."}, "notes": ["These values belong to the calculated collinear order, which may well not be the real one, and another order would have others.", "The couplings are from the energies of collinear orders, with the relaxed crystal held. 17 runs were made, in cells of up to 40 atoms. The k-meshes have 18 to 36 points.", "The model leaves out anisotropy, which can hold a collinear order against a small gain.", "The Curie–Weiss temperature is much rougher than an ordering temperature, and can have the wrong sign where couplings compete.", "A coupling's neighbours are the number of such pairs that an atom of its first site has, on average.", "With the same couplings, quantum spins S would have mean-field and Curie–Weiss temperatures (S + 1)/S times as large as these classical ones.", "With a U the couplings and magnons may still be too strong. Classical spins order too low, which can hide that in the temperature.", "The remaining notes are on the crystal's structure and ground state.", "A non-collinear magnetic order, of which none was calculated, may be lower.", "The gap in r²SCAN+U may be too narrow, but a U on Mo or W can also open a gap in a crystal that is really a metal.", "r²SCAN+U can choose the wrong magnetic order, or give one to a crystal that really has none."], "caution": "Some of these results are doubtful; see the notes after them.", "structure": {"cell": {"a": 5.483, "b": 5.678, "c": 9.6, "beta": 125.04}, "sites": [["Ca", "4e", 0.2392, 0.0534, 0.7522], ["Nb", "2a", 0, 0, 0], ["Mo", "2d", 0.5, 0, 0.5], ["O", "4e", 0.1351, 0.211, 0.4447], ["O", "4e", 0.2457, 0.6932, 0.4521], ["O", "4e", 0.3414, 0.0365, 0.2422]], "relaxed_in": "r²SCAN+U (U = 2.7 eV on Mo)", "starting_structure": "a guess, made by putting other elements into a known structure and scaling its cell"}, "values": {"neel_temperature_K": null, "mean_field_temperature_K": null, "curie_weiss_temperature_K": -144, "model_keeps_the_order": false, "magnon_bandwidth_meV": null, "mean_spins_with_what_they_induce_μB": {"Mo": 3.0}, "chief_couplings": [{"pair": "Mo–Mo", "distance_Å": 5.48, "neighbours": 2, "spins": "parallel", "J_meV": -1.47}, {"pair": "Mo–Mo", "distance_Å": 5.57, "neighbours": 4, "spins": "opposed", "J_meV": -2.91}, {"pair": "Mo–Mo", "distance_Å": 5.57, "neighbours": 4, "spins": "opposed", "J_meV": -2.83}, {"pair": "Mo–Mo", "distance_Å": 5.68, "neighbours": 2, "spins": "parallel", "J_meV": -3.37}, {"pair": "Mo–Mo", "distance_Å": 7.86, "neighbours": 2, "spins": "parallel", "J_meV": -0.58}, {"pair": "Mo–Mo", "distance_Å": 7.89, "neighbours": 2, "spins": "parallel", "J_meV": -1.68}]}, "ground_state": {"method": "r²SCAN+U", "program": "dft", "energy_above_hull_meV_per_atom": 0, "magnetic_order": "antiferromagnetic"}, "notes_on_the_results": {"notes": ["They are fitted to E = −Σ J e·e over pairs of unit vectors, so a positive J favours parallel spins. There are 6 couplings, out to 7.9 Å, which take in those of longer bonds. The fit has no separate term for one bond within that reach, at 7.89 Å, so its coupling is either missing or taken in by others. The fit misses the energies by 0.11 meV per spin, where those energies span 23 meV per spin.", "All of one atom's couplings add up to: Mo +8.77 meV. In such a sum each counts as positive where it favours this order. In the model, parallel spins lie 23 meV per spin above this order, with the structure held.", "Cooled in UppASD, the model ends in a spiral or canted state, 1.9 meV per spin below this order. That gain is 29.9% of the cooled state's energy. In that state the Mo–Mo pairs at 5.57 Å that are opposed in this order have a mean cosine of −0.59, and the Mo–Mo pairs at 5.68 Å that are parallel in this order have a mean cosine of −0.31.", "In a classical Monte Carlo (UppASD) the cooled state orders at 23 K, against 48 K in mean field. Since that state isn't the collinear order that was calculated, neither of its temperatures is given as a value.", "The remaining notes are on the crystal's structure and ground state.", "In rougher runs, whose k-points may differ, another magnetic order lies only 0.5 meV per Mo above the one that is given, and has a gap in r²SCAN+U that is about 0.3 eV wider."]}, "run_times": {"this_property": ["r²SCAN+U single point, 16 runs (spin-polarised): from 10 s (20 atoms, 36 k-points) to 30 s (40 atoms, 3×3×3 k-mesh) on 16 vCPUs (AMD EPYC), summing to 4.8 min.", "r²SCAN+U single point (20 atoms, 36 k-points, spin-polarised): 20 s on 4 vCPUs (AMD EPYC).", "UppASD, classical Heisenberg Monte Carlo temperature scan with the model's ground state (2 spins and 16 couplings per cell, supercells of some thousands of spins): 64 s on 16 vCPUs (AMD EPYC).", "Together these used 96 vCPU-minutes."]}}